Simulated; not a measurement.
{"property": "adsorption energy", "adsorbate": "SbI3", "adsorbate_name": "antimony triiodide", "adsorbate_formula": "I3Sb", "surface": "α-cristobalite SiO₂(101) with 4.9 single silanols per nm²", "series": ["Adsorption of compounds of Sb on α-cristobalite SiO₂(101) with 4.9 single silanols per nm², changing the ligands", "Adsorption of the compounds MI3 on α-cristobalite SiO₂(101) with 4.9 single silanols per nm², changing the central atom M", "Adsorption of SbI3 on the metals, nitrides and oxides that meet in selective deposition, changing the surface"], "definition": "The energy of the slab with one adsorbate, less those of the relaxed clean slab and the free adsorbate, so that a negative one means binding. It has no zero-point, thermal or spin–orbit term.", "method": "Plane-wave PAW DFT, with a dipole correction and Gaussian smearing of 0.01 eV, extrapolated to none. r²SCAN+rVV10 relaxed the slabs at a cutoff of 570 eV with the Γ point. rev-vdW-DF2, RPBE-D3, HSE06-D3 and ωB97M-V are self-consistent single points on those structures, at 510 eV (570 for ωB97M-V). D3 is the dftd3 library's, with zero damping for RPBE and Becke–Johnson damping for HSE06. The free adsorbate is in a box, at Γ. The DFT code's cutoffs are the middle of a smooth edge, and its single points have its search for lower electronic states. The slab's runs have no spin, and that with the adsorbate was tested for a magnetic state.", "slab": "The slab was cut from the bulk crystal, with two sheets of tetrahedra. Its lowest layers are held at the bulk's places, and their cut bonds are capped with H. Its top was annealed with the learned potential PET-MAD-S 1.6, and r²SCAN+rVV10 then chose among several forms. Its cell has 64 O, 32 Si and 16 H, and one adsorbate on one side, which is 0.61 per nm².", "search": "The learned potential PET-MAD with D3 and another learned potential proposed poses from 208 starts and 48 further moves. DFT took a few steps in 10 trials, and went on to relax 4. The search was for the whole molecule, and didn't look for its reactions, whose products may lie much lower. Starts were put in contact, so a barrier may lie between the gas and a structure here.", "known_errors": "Against 14 measured energies of small molecules on hydroxylated silica, r²SCAN+rVV10 failed our check. It missed them by 0.51 eV on average (95% of their mean), mostly binding too strongly, and changes between like cases by 0.30 eV (326%). The other methods' errors in the energies were 83% in rev-vdW-DF2, 78% in RPBE-D3, 101% in HSE06-D3 and 93% in ωB97M-V. All but one of those cases set a powder against the best site of a small patch of glass, which has deep hollows and strained Si. They leave out additions across a Si–O bond, by a rule made after the first results. On quartz, the one crystal, r²SCAN+rVV10's error was 5%. None of those adsorbates had I or Sb. In 76 adsorptions of molecules on silicon and, less often, its oxide and nitride, mostly weak ones, the mean differences from our values corrected to CCSD(T) were 8% (0.05 eV) for r²SCAN+rVV10, 10% for rev-vdW-DF2, 12% for ωB97M-V, 15% for RPBE-D3 and 17% for HSE06-D3. In 70 random cases, two searches that were at least as thorough as this one differed by over 0.05 eV in five (by up to 1.2 eV, or about 50%), and in a sixth only one of them found a minimum with the molecule whole. So a lower structure is missed in a few per cent or more. In 25 cases, 1.3 to 2 times the area moved the energy by 0.02 eV on average (1%), and 0.19 at most. In 27 cases on nine crystalline faces, a slab half as thick again moved it by 0.01 eV on average (1%) and 0.08 at most, but on rutile TiO₂(110) the thickness moved it by up to 0.3 eV (12%).", "adsorption_energy_eV": {"r²SCAN+rVV10": -0.79, "rev-vdW-DF2": -0.67, "RPBE-D3": -0.65, "HSE06-D3": -1.04, "ωB97M-V": -0.86}, "agreement": "The 5 functionals agree on the sign. They span 0.39 eV, or 49% of r²SCAN+rVV10's value.", "log10_of_the_desorption_rate_per_s": {"about": "Only an estimate, which takes the binding energy for the barrier. Its prefactor of 1e16 per second is assumed, and could be off by two or three powers of ten. Each 0.1 eV of error in the energy is about another, and r²SCAN+rVV10 mostly binds too strongly, so the true rate is probably higher, and may lie outside the range. A reaction may come first.", "150 °C": {"r²SCAN+rVV10": 7, "range_over_the_functionals": [4, 8]}, "300 °C": {"r²SCAN+rVV10": 9, "range_over_the_functionals": [7, 10]}}, "in_r²SCAN+rVV10": {"geometry": {"about": "A bond here is a distance within 0.4 Å of the sum of two covalent radii, or 0.3 Å with H.", "binding": "No atom of it is within bonding distance of the surface. It accepts 1 hydrogen bond.", "hydrogen_bonds_ang": [{"surface O–H···I": 2.71}], "height_of_its_lowest_Sb_over_the_outermost_O_ang": 1.15, "its_most_changed_bonds_free_and_adsorbed_ang": {"I–Sb": [[2.729, 2.794], [2.728, 2.741], [2.727, 2.731]]}, "largest_move_in_the_slab_but_for_H_ang": {"O": 0.43}, "shortest_distance_to_its_periodic_images_ang": 9.1}, "parts_of_the_energy_eV": {"straining_the_slab": 0.16, "straining_the_adsorbate": 0.03, "joining_the_two_in_those_shapes": -0.98}, "rVV10's_term_within_the_whole_eV": -0.4, "bader_charges_e": {"net_on_the_adsorbate's_atoms": 0.06, "at_its_closest_bonds_before_and_after": {"surface H (which had bonds to 1 O)": [0.62, 0.61], "adsorbate I (which had bonds to 1 Sb)": [-0.33, -0.38]}}, "dipole_of_the_free_adsorbate_debye": 1.43, "shift_of_the_vacuum_level_on_adsorption_eV": 0.12, "vibrations": {"about": "Harmonic and unscaled. The slab is fixed. Modes against the surface are rough, and those under 100 cm⁻¹ aren't listed.", "free_per_cm": [195, 193, 193], "adsorbed_per_cm": [194, 189, 173], "change_of_zero_point_energy_on_adsorption_eV": 0.01}, "other_relaxed_structures": [{"binding": "No atom of it is within bonding distance of the surface. It accepts 2 hydrogen bonds.", "energy_from_the_same_zero_eV": -0.77}], "structure": {"about": "In Å, from the slab's nearest atom, with z along the outward normal.", "cell_ang": [[12.857, 0.0, 0.0], [-2.052, 12.692, 0.0], [0.0, 0.0, 29.0]], "adsorbate": ["Sb -2.73 -2.20 0.77", "I -0.07 -2.16 1.64", "I -3.81 -3.69 2.79", "I -3.37 0.32 1.61"], "nearest_atoms_of_the_slab": ["H 0.00 0.00 0.00", "O -5.51 -2.34 -0.32", "O -4.22 -0.72 -1.79", "O -2.16 -5.48 -0.36", "O -3.11 -4.03 -2.22", "H -6.11 -3.06 -0.11", "O -0.04 0.55 -0.79", "O -0.52 -3.90 -1.76", "Si -5.49 -1.72 -1.82", "O -1.72 -0.63 -2.56", "H -2.77 3.56 -0.38", "Si -1.79 -4.88 -1.83", "H -4.58 -5.81 -0.35"]}}, "orbital_levels_from_the_vacuum_eV": {"about": "A thin slab's edges differ from a thick crystal's, and may be those of either face. An empty level within 1.2 eV of the vacuum is left out.", "r²SCAN+rVV10": {"clean_slab_over_the_whole_zone": {"highest_filled": -8.31, "lowest_empty": -1.59}, "free_adsorbate": {"highest_filled": -6.77, "lowest_empty": -3.3}, "with_the_adsorbate_on_the_mesh": {"highest_filled": -6.77, "lowest_empty": -3.23, "shares_of_those_on_the_adsorbate": [0.94, 0.89]}}, "HSE06": {"clean_slab_over_the_whole_zone": {"highest_filled": -9.17, "lowest_empty": -1.4}, "free_adsorbate": {"highest_filled": -7.13, "lowest_empty": -3.13}, "with_the_adsorbate_on_the_mesh": {"highest_filled": -7.11, "lowest_empty": -3.01, "shares_of_those_on_the_adsorbate": [0.95, 0.89]}}}, "runs_below": "They are those on the slab with its adsorbate, and any that ran out of memory. The references' had like inputs, and are left out with their warnings. The first steps were stopped after six on purpose, which the DFT code can call a failure.", "run_times": ["relaxations with a learned potential, and not DFT (116 atoms): 21 s on one shared H100.", "search for poses with the learned potential PET-MAD-S 1.6.0 and D3 (116 atoms): 1,913 s on 16 vCPUs (AMD EPYC).", "r²SCAN+rVV10 first steps from several poses in the DFT code, 3 runs (116 atoms): 177 to 366 s each on 8 vCPUs (AMD EPYC).", "r²SCAN+rVV10 relaxation, 4 runs (116 atoms): 48 to 205 s each on 8 vCPUs (AMD EPYC).", "r²SCAN+rVV10 forces at displaced structures, for vibrations, in the DFT code (116 atoms): 1,073 s on 8 vCPUs (AMD EPYC).", "r²SCAN+rVV10 single point, 2 runs (116 atoms): 124 to 227 s each on 8 vCPUs (AMD EPYC).", "rev-vdW-DF2 and RPBE single points (116 atoms): 46 s on 8 vCPUs (AMD EPYC).", "HSE06 single point (116 atoms): 13 s on one H200.", "ωB97M-V single point (116 atoms): 21 s on one H200."]}